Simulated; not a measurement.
{"formula": "Sr8PtSi2O14", "space_group": "C2", "property": "phonon spectrum", "method": {"name": "harmonic phonons by finite displacements in r²SCAN", "program": "Our DFT code for the forces and phonopy 4.13 for the interpolation, with our own scripts for the force constants and sums", "known_error": "In our tests of r²SCAN, 11 of 136 crystals with a measured structure had an imaginary mode, and in 7 crystals whose lowest mode was at 20i to 73i cm⁻¹, VASP's lay within 9 cm⁻¹ of it."}, "notes": ["The LO–TO splitting is from Born charges and ε∞ found by perturbation theory in our DFT code with r²SCAN.", "The optical frequencies at Γ are without the shift of the longitudinal modes.", "The zone's boundary is listed only where a wave doubles the cell.", "A negative frequency is an imaginary one.", "Wavevectors q are in the reciprocal axes of the conventional cell.", "The values leave out spin–orbit coupling.", "The remaining notes are on the crystal's structure and ground state.", "In our tests on compounds of Rh, Ir, Pd, Pt or Au with oxygen or a halogen, the gap in r²SCAN was typically 30 to 50% narrower than HSE06's, which may itself be too wide."], "caution": "Some of these results are doubtful; see the notes after them.", "values": {"has_imaginary_modes": null, "highest_frequency_cm-1": 981, "optical_frequencies_at_gamma_cm-1": [39, 68, 76, 83, 83, 91, 98, 103, 110, 114, 116, 120, 122, 125, 132, 133, 136, 141, 142, 149, 160, 163, 164, 171, 174, 176, 179, 184, 185, 192, 194, 198, 216, 217, 221, 230, 246, 258, 273, 281, 295, 298, 335, 345, 362, 369, 378, 386, 388, 400, 419, 435, 457, 488, 493, 496, 510, 514, 522, 524, 555, 600, 615, 650, 843, 844, 892, 904, 909, 925, 942, 951], "highest_longitudinal_frequency_at_gamma_cm-1": 977, "frequencies_at_zone_boundary_cm-1": {"q = (1, 0, 0)": [-10, 50, 57, 63, 68, 75, 81, 82, 91, 96, 105, 109, 109, 116, 117, 122, 126, 132, 133, 134, 138, 141, 148, 156, 156, 160, 162, 169, 175, 180, 187, 192, 195, 198, 205, 216, 219, 228, 237, 263, 265, 278, 293, 296, 303, 335, 353, 360, 363, 385, 386, 391, 396, 421, 444, 481, 490, 493, 497, 512, 517, 522, 524, 555, 605, 641, 650, 843, 844, 892, 905, 922, 942, 944, 958], "q = (1, 0, 1/2)": [26, 52, 66, 70, 75, 81, 87, 93, 95, 98, 102, 103, 111, 119, 119, 122, 126, 130, 137, 138, 145, 148, 151, 152, 158, 165, 169, 170, 174, 184, 190, 191, 194, 199, 199, 210, 211, 231, 234, 265, 267, 280, 285, 298, 301, 337, 352, 363, 369, 378, 381, 392, 400, 434, 456, 476, 491, 492, 494, 514, 519, 523, 525, 555, 600, 616, 648, 843, 847, 894, 901, 913, 915, 957, 981], "q = (1/2, 1/2, 0)": [30, 53, 64, 73, 76, 83, 89, 96, 99, 102, 104, 111, 115, 122, 125, 129, 130, 136, 140, 143, 147, 152, 155, 158, 163, 165, 174, 177, 184, 186, 192, 194, 202, 205, 210, 221, 225, 228, 235, 249, 252, 271, 277, 314, 322, 335, 346, 354, 366, 374, 378, 389, 402, 415, 442, 454, 486, 497, 502, 509, 512, 523, 525, 555, 614, 632, 637, 843, 843, 903, 918, 925, 927, 944, 947], "q = (0, 0, 1/2)": [36, 44, 51, 62, 66, 82, 90, 92, 99, 103, 105, 109, 112, 116, 119, 123, 126, 132, 136, 142, 146, 147, 153, 157, 162, 165, 166, 167, 169, 177, 185, 190, 194, 200, 201, 205, 219, 237, 238, 255, 265, 271, 285, 298, 303, 337, 363, 364, 365, 368, 386, 391, 393, 447, 452, 479, 490, 494, 495, 510, 514, 522, 534, 555, 601, 618, 647, 843, 847, 894, 901, 903, 936, 957, 970], "q = (1/2, 1/2, 1/2)": [42, 50, 77, 79, 80, 90, 95, 98, 101, 105, 106, 113, 116, 119, 122, 126, 130, 132, 137, 139, 146, 152, 154, 161, 172, 175, 176, 178, 181, 187, 192, 194, 196, 204, 211, 217, 225, 234, 236, 248, 250, 270, 277, 326, 332, 335, 345, 352, 365, 374, 379, 387, 392, 431, 442, 465, 481, 499, 500, 509, 511, 522, 524, 553, 608, 630, 635, 844, 844, 901, 908, 918, 928, 956, 958]}, "dispersion_cm-1": {"(ζ, 0, 0)": {"ζ = 0": [0, 0, 0, 50, 68, 79, 83, 84, 91, 98, 103, 110, 114, 116, 120, 122, 125, 132, 133, 136, 141, 142, 149, 160, 163, 165, 174, 176, 178, 181, 184, 188, 192, 194, 198, 217, 220, 230, 230, 258, 273, 281, 295, 297, 298, 335, 346, 362, 369, 381, 387, 388, 401, 421, 435, 481, 488, 493, 497, 514, 517, 524, 525, 555, 605, 643, 649, 843, 844, 892, 904, 925, 942, 950, 951], "ζ = 1/2*": [13, 30, 43, 57, 71, 78, 80, 85, 88, 89, 104, 109, 114, 116, 119, 120, 125, 132, 136, 137, 140, 143, 152, 156, 160, 163, 169, 171, 175, 179, 187, 190, 195, 197, 202, 217, 219, 229, 234, 260, 270, 280, 294, 296, 301, 335, 349, 361, 366, 384, 385, 390, 398, 421, 439, 481, 489, 494, 497, 513, 517, 522, 525, 555, 605, 642, 650, 843, 844, 892, 904, 923, 942, 946, 955], "ζ = 1": [-10, 50, 57, 63, 68, 75, 81, 82, 91, 96, 105, 109, 109, 116, 117, 122, 126, 132, 133, 134, 138, 141, 148, 156, 156, 160, 162, 169, 175, 180, 187, 192, 195, 198, 205, 216, 219, 228, 237, 263, 265, 278, 293, 296, 303, 335, 353, 360, 363, 385, 386, 391, 396, 421, 444, 481, 490, 493, 497, 512, 517, 522, 524, 555, 605, 641, 650, 843, 844, 892, 905, 922, 942, 944, 958]}, "(0, ζ, 0)": {"ζ = 0": [0, 0, 0, 39, 69, 76, 83, 85, 91, 98, 104, 110, 114, 120, 121, 125, 132, 132, 136, 140, 142, 148, 154, 160, 164, 164, 171, 175, 179, 182, 185, 192, 194, 196, 213, 216, 221, 226, 238, 246, 263, 273, 282, 295, 310, 339, 345, 362, 369, 378, 386, 388, 400, 419, 435, 457, 492, 496, 497, 510, 514, 522, 524, 600, 601, 615, 650, 843, 844, 904, 909, 925, 933, 942, 952], "ζ = 1/2*": [30, 55, 61, 75, 77, 81, 89, 96, 100, 104, 106, 108, 114, 122, 126, 126, 133, 135, 141, 142, 147, 152, 154, 160, 161, 170, 173, 178, 179, 187, 189, 198, 202, 206, 211, 219, 228, 228, 235, 248, 252, 271, 277, 313, 322, 336, 345, 354, 368, 371, 380, 390, 401, 415, 443, 454, 485, 498, 501, 510, 511, 523, 525, 555, 614, 632, 637, 843, 844, 902, 919, 923, 929, 943, 948], "ζ = 1": [-10, 50, 57, 63, 68, 75, 81, 82, 91, 96, 105, 109, 109, 116, 117, 122, 126, 132, 133, 134, 138, 141, 148, 156, 156, 160, 162, 169, 175, 180, 187, 192, 195, 198, 205, 216, 219, 228, 237, 263, 265, 278, 293, 296, 303, 335, 353, 360, 363, 385, 386, 391, 396, 421, 444, 481, 490, 493, 497, 512, 517, 522, 524, 555, 605, 641, 650, 843, 844, 892, 905, 922, 942, 944, 958]}, "(0, 0, ζ)": {"ζ = 0": [0, 0, 0, 39, 68, 76, 83, 83, 91, 98, 103, 110, 114, 116, 122, 123, 125, 133, 135, 141, 142, 149, 150, 161, 163, 164, 173, 174, 176, 180, 184, 185, 192, 194, 198, 216, 217, 230, 244, 258, 273, 280, 281, 295, 298, 335, 353, 362, 369, 378, 387, 388, 401, 435, 447, 469, 488, 493, 497, 514, 522, 524, 538, 555, 602, 621, 649, 843, 844, 892, 904, 912, 925, 951, 976], "ζ = 1/4*": [26, 32, 43, 51, 70, 78, 83, 91, 96, 99, 101, 111, 113, 117, 118, 126, 127, 131, 134, 139, 145, 146, 153, 160, 161, 161, 168, 173, 175, 179, 188, 189, 192, 196, 198, 213, 217, 231, 243, 253, 269, 276, 284, 297, 301, 336, 355, 363, 367, 377, 386, 389, 396, 443, 452, 468, 489, 495, 497, 513, 519, 521, 536, 555, 601, 619, 648, 843, 846, 893, 903, 905, 935, 950, 974], "ζ = 1/2": [36, 44, 51, 62, 66, 82, 90, 92, 99, 103, 105, 109, 112, 116, 119, 123, 126, 132, 136, 142, 146, 147, 153, 157, 162, 165, 166, 167, 169, 177, 185, 190, 194, 200, 201, 205, 219, 237, 238, 255, 265, 271, 285, 298, 303, 337, 363, 364, 365, 368, 386, 391, 393, 447, 452, 479, 490, 494, 495, 510, 514, 522, 534, 555, 601, 618, 647, 843, 847, 894, 901, 903, 936, 957, 970]}}, "density_of_states": {"bin_width_cm-1": 50, "percent_of_modes": [2, 10, 17, 15, 8, 5, 5, 8, 3, 5, 6, 2, 3, 0, 0, 0, 3, 1, 5, 2], "percent_imaginary": "<0.1"}, "mean_frequency_cm-1": null, "zero_point_energy_meV_per_atom": null, "vibrational_entropy_J_per_K_mol_atoms": null, "isochoric_heat_capacity_J_per_K_mol_atoms": null}, "structure": {"cell": {"a": 18.93, "b": 5.729, "c": 7.183, "beta": 110.54}, "sites": [["Sr", "4c", 0.0225, 0, 0.8007], ["Sr", "4c", 0.0924, 0.4808, 0.4596], ["Sr", "4c", 0.167, 0.5014, 0.9956], ["Sr", "4c", 0.1852, 0.9958, 0.292], ["Pt", "2a", 0, 0.5003, 0], ["Si", "4c", 0.1712, 0.9787, 0.7063], ["O", "4c", 0.0383, 0.5033, 0.7598], ["O", "4c", 0.0802, 0.261, 0.1414], ["O", "4c", 0.0799, 0.7381, 0.1406], ["O", "4c", 0.0874, 0.0205, 0.541], ["O", "4c", 0.1737, 0.0283, 0.9315], ["O", "4c", 0.1974, 0.7086, 0.6965], ["O", "4c", 0.2302, 0.1551, 0.6565]], "relaxed_in": "r²SCAN", "starting_structure": "a calculated one from the Materials Project"}, "ground_state": {"method": "r²SCAN", "program": "our DFT code", "energy_above_hull_meV_per_atom": 3, "magnetic_order": "none"}, "notes_on_the_results": {"notes": ["The force constants are from frozen waves at 6 distinct wavevectors, on a superlattice that is at least 11 Å across. One more wave was calculated, where the interpolation was imaginary.", "It isn't settled whether any mode is imaginary. The lowest calculated mode is 10i cm⁻¹ at the zone-boundary point q = (1, 0, 0). That mode's stiffness is within the calculation's noise of zero. It has 43% of its kinetic energy on O, 39% on Sr and 13% on Pt. O moves furthest.", "The sums over the modes don't count as values, since they need every mode to be real, which is in doubt. With every imaginary mode taken as a real one of the same size, the sums over the zone give a mean frequency of 330 cm⁻¹, a zero-point energy of 61.3 meV per atom, and at 298 K an entropy of 23.9 and a heat capacity of 19.7 J/(K·mol of atoms). The lowest gap in the spectrum runs from 404 to 415 cm⁻¹.", "The dispersion's lines are in the reciprocal axes of the conventional cell, and run from Γ up to the wave that doubles the primitive cell. A point with * is interpolated, which is least sure for the lowest branches, and can make a real mode imaginary. At ζ = 0 the longitudinal modes have their shift for that direction. Here the interpolation may well make the lowest modes too soft."]}, "run_times": {"this_property": ["Our DFT code, r²SCAN single point, 380 runs: from 11 s (25 atoms, 64 k-points) to 4.2 min (125 atoms, 20 k-points) on 16 vCPUs, summing to 5.6 h.", "Our DFT code, r²SCAN DFPT permittivity and Born charges with their ground state (25 atoms, 48 k-points, further k-points of its own for the field's response): 26 s on 16 vCPUs (AMD EPYC).", "phonopy, phonon spectrum and thermal properties from given force constants (25 atoms): 13 s on 4 vCPUs (AMD EPYC).", "phonopy, phonon density of states from given force constants (25 atoms): 6 s on 4 vCPUs (AMD EPYC).", "phonopy, phonon dispersion from given force constants (25 atoms): 2 s on 4 vCPUs (AMD EPYC).", "Together these used 89 vCPU-hours."]}}